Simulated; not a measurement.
{"material": "amorphous SiO₂/largely crystalline HfO₂ with an oxide layer of 50% Ca and 50% Zr", "family": "dipole layers between amorphous silica and largely crystalline hafnia", "design": {"dopant": "Zr", "codopant": "Ca", "share": 50}, "added_cations_1e14_per_cm2": {"Ca": 3.63, "Zr": 3.63}, "method": "Learned potentials made this structure. NEP89 quenched the two films, and PET-MAD relaxed them, and then, with every mass set to 25 u, melted the middle of the stack at 5000 K, held it at 3200 K for 4.5 ps, cooled it to 1400 K in 9 ps and then to 100 K, and relaxed it. r²SCAN at 500 eV (PAW, Γ point, dipole correction) then relaxed it for up to 12 steps, towards 0.12 eV/Å. Atoms tagged 0 stayed where the potentials put them, and those tagged 2 moved as one body. The undoped stacks' and crystalline oxides' values were calculated beforehand in the DFT code, with the same PAW files. A threshold shift is the vacuum step of a blank, which is the same stack with a layer of HfO₂, less this stack's.", "check_against_measurements": "This method missed its check: for six elements, differences between mean shifts were 0.32 V off, where 0.25 was allowed and predicting no change gives 0.44. That supports a large change's direction, and not its size. The other quantities are unchecked. No measured shift was compared for Ca. No measured shift was compared for Zr.", "limits": "There is no silicon channel, gate metal or fixed charge, and the layer was put at the interface by hand. The potentials have no explicit long-range electrostatics. PET-MAD's energies favour large dipoles more than r²SCAN's do, so it probably exaggerates differences between layers. The slab's free faces can set its gap. The melt's height is fixed by an assumed volume for each oxide, which the added thickness mostly repeats.", "note": "This is one small glass. Its step scatters from glass to glass by 0.6 to 1.2 V, depending on the layer, so only the mean of many is a prediction. A state's shares are as the DFT code divides it among the atoms, and another division would give other shares.", "zero_of_the_shifts": "The blank only adds HfO₂ to HfO₂, which should shift nothing, yet its vacuum step lies 0.26 ± 0.05 V from that of the stack with no layer, for an unknown cause. So the zero of these shifts is unsure by about that much, and those from the blank were mostly more negative than the measured ones.", "threshold_shift_of_all_cells_V": {"mean": -0.482, "standard_error": 0.075, "cells": 127, "mean_from_the_stack_with_no_layer": -0.213}, "r2SCAN": {"vacuum_step_hafnia_less_silica_eV": 0.295, "slab_gap_eV": 3.641, "highest_filled_state_shares": {"O": 0.95, "Si": 0.0, "Hf": 0.05, "Ca": 0.0, "Zr": 0.0}, "lowest_empty_state_shares": {"O": 0.37, "Si": 0.01, "Hf": 0.51, "Ca": 0.01, "Zr": 0.1}, "threshold_shift_V": -1.879, "largest_force_left_eV_per_angstrom": 0.066, "dopants": {"Ca": {"effective_coordination_number": 5.58, "oxygen_bond_angstrom": 2.37, "share_of_its_oxygens_on_Si": 0.5, "share_of_its_oxygens_on_Hf": 0.5}, "Zr": {"effective_coordination_number": 5.28, "oxygen_bond_angstrom": 2.09, "share_of_its_oxygens_on_Si": 0.45, "share_of_its_oxygens_on_Hf": 0.65}}, "Si_O_Si_bridges": 40, "oxygens_on_one_Si": 16, "O_O_bonds": 0}, "structure_from_the_learned_potentials": {"cell_angstrom": [10.5, 10.5, 29.0], "elements": "O O Si O O O O Si O O O Si O O O Si O Si Si O O O O O O O Si O Si Si O O O Si O O Si O Si O Si O O O O Si O O Si O Si O O O O Si O O Si O O Si Si O O Si Si O Si Si O O O Hf O Hf O Hf Hf Hf Hf Hf O O O O O Hf O O O O O O O Hf O Hf O Hf O Hf O O Hf O Hf O Hf O O O Hf O O O O Hf O O O O O Hf O Hf Hf O O O Hf O Hf O O O O Hf O Hf O O O O Ca O O Zr O O O O O Zr O Ca Ca Ca O O Zr Zr O O", "tags": "01110110011110011111010011011001010100000110011000001100011110110000110111122212122222121112121122212221112212111122212212121121121111112222212111111111111111111111", "positions_angstrom": [[8.967, 6.445, 8.314], [7.442, 7.713, 14.895], [3.129, 3.945, 11.693], [5.122, 6.78, 9.862], [9.405, 0.626, 8.2], [2.07, 10.179, 14.973], [9.249, 4.835, 10.449], [9.169, 3.607, 6.445], [5.308, 5.463, 5.486], [7.832, 1.299, 12.85], [3.39, 7.974, 13.718], [2.84, 9.502, 13.661], [7.326, 2.59, 15.815], [7.286, 8.563, 8.078], [1.901, 3.538, 7.727], [1.683, 2.662, 17.508], [5.842, 0.905, 11.338], [2.066, 4.384, 9.091], [9.638, 10.371, 9.603], [2.701, 9.475, 9.775], [4.008, 9.13, 7.567], [3.67, 4.675, 9.182], [6.119, 5.39, 7.919], [0.86, 5.498, 8.987], [3.01, 1.01, 11.191], [9.176, 6.607, 13.369], [3.455, 10.267, 8.562], [7.551, 2.78, 10.642], [1.941, 10.308, 10.945], [6.698, 5.622, 6.367], [3.082, 10.198, 5.405], [8.33, 0.233, 10.487], [2.336, 0.606, 7.738], [8.896, 7.978, 14.097], [7.866, 4.524, 6.02], [3.695, 5.46, 11.882], [9.377, 0.523, 6.573], [7.292, 7.122, 6.011], [1.704, 3.716, 6.124], [3.676, 7.601, 5.271], [1.979, 0.696, 6.143], [1.823, 9.611, 12.39], [5.945, 7.467, 12.468], [3.804, 6.419, 7.451], [4.608, 0.813, 9.085], [8.249, 0.189, 13.986], [4.428, 2.979, 11.214], [8.884, 2.026, 6.121], [8.414, 7.812, 8.988], [9.402, 3.874, 8.03], [4.685, 5.792, 8.642], [0.396, 0.261, 5.996], [1.908, 3.717, 10.572], [4.988, 0.512, 18.019], [2.661, 4.949, 5.561], [9.754, 5.168, 8.935], [0.123, 4.007, 5.763], [2.467, 3.741, 13.147], [7.442, 1.296, 11.262], [6.723, 5.257, 11.331], [7.618, 7.505, 10.372], [7.172, 8.71, 6.444], [7.989, 4.218, 11.301], [0.482, 0.279, 10.419], [8.358, 9.813, 6.075], [4.127, 9.036, 5.95], [3.829, 6.07, 5.868], [2.122, 2.226, 5.567], [6.286, 6.82, 11.007], [4.465, 1.453, 10.618], [5.762, 9.239, 5.778], [9.669, 8.777, 9.323], [8.888, 4.209, 17.95], [0.29, 10.129, 16.107], [4.295, 10.264, 13.647], [3.833, 9.337, 22.194], [0.331, 5.456, 23.674], [2.08, 1.501, 23.298], [3.824, 7.158, 16.939], [7.328, 4.093, 22.204], [6.697, 0.788, 16.784], [2.081, 6.753, 23.302], [9.071, 5.503, 21.723], [7.333, 7.901, 23.729], [9.068, 0.253, 21.711], [0.33, 7.899, 23.725], [5.409, 4.765, 17.632], [0.33, 4.09, 22.2], [6.856, 9.435, 17.483], [2.602, 6.737, 18.64], [7.379, 9.606, 20.067], [5.583, 8.223, 21.913], [3.12, 5.291, 16.062], [2.08, 5.502, 21.719], [0.422, 1.782, 16.906], [0.957, 5.687, 16.153], [7.328, 2.648, 23.727], [7.33, 9.339, 22.194], [9.077, 2.977, 21.911], [9.104, 5.352, 19.552], [9.08, 8.223, 21.91], [0.329, 9.338, 22.196], [7.325, 0.206, 23.669], [1.968, 10.161, 17.674], [5.827, 5.505, 19.482], [0.484, 9.347, 20.003], [9.076, 1.502, 23.297], [5.579, 2.976, 21.913], [0.876, 7.917, 18.478], [5.582, 5.505, 21.721], [5.002, 6.729, 15.163], [0.283, 4.132, 20.15], [3.552, 0.346, 16.523], [10.162, 6.627, 17.412], [3.832, 0.203, 23.667], [2.082, 2.974, 21.908], [0.331, 2.646, 23.72], [9.183, 0.104, 19.425], [5.578, 0.254, 21.709], [3.831, 7.898, 23.725], [8.271, 1.277, 17.976], [2.081, 8.223, 21.91], [5.105, 7.47, 18.557], [5.582, 6.752, 23.307], [1.879, 7.686, 16.54], [1.944, 0.426, 19.679], [5.578, 1.499, 23.297], [0.328, 6.604, 19.834], [3.892, 4.595, 20.035], [0.322, 0.206, 23.667], [5.592, 9.361, 19.163], [7.298, 4.31, 20.117], [1.967, 5.133, 19.676], [9.957, 8.522, 15.216], [4.992, 1.642, 15.802], [0.145, 1.321, 19.682], [7.327, 5.456, 23.685], [9.079, 6.754, 23.306], [3.827, 2.646, 23.727], [3.831, 4.09, 22.201], [2.078, 0.251, 21.714], [5.059, 4.162, 14.351], [3.83, 5.456, 23.676], [2.478, 2.154, 18.819], [5.559, 1.884, 13.676], [7.572, 6.614, 19.084], [2.813, 2.455, 16.342], [9.12, 2.937, 16.587], [9.38, 0.707, 15.031], [6.831, 10.418, 14.79], [3.709, 9.644, 20.012], [8.398, 4.004, 12.815], [1.386, 4.253, 17.705], [3.384, 5.78, 13.864], [10.17, 4.305, 15.41], [7.063, 5.55, 13.868], [0.037, 4.712, 13.142], [8.155, 7.705, 17.17], [8.632, 9.336, 13.182], [1.458, 6.062, 14.223], [5.491, 8.5, 14.296], [4.556, 3.719, 16.201], [9.853, 9.406, 17.761], [4.397, 9.041, 16.145]]}, "structure_after_r2SCAN": {"cell_angstrom": [10.5, 10.5, 29.0], "elements": "O O Si O O O O Si O O O Si O O O Si O Si Si O O O O O O O Si O Si Si O O O Si O O Si O Si O Si O O O O Si O O Si O Si O O O O Si O O Si O O Si Si O O Si Si O Si Si O O O Hf O Hf O Hf Hf Hf Hf Hf O O O O O Hf O O O O O O O Hf O Hf O Hf O Hf O O Hf O Hf O Hf O O O Hf O O O O Hf O O O O O Hf O Hf Hf O O O Hf O Hf O O O O Hf O Hf O O O O Ca O O Zr O O O O O Zr O Ca Ca Ca O O Zr Zr O O", "tags": "01110110011110011111010011011001010100000110011000001100011110110000110111122212122222121112121122212221112212111122212212121121121111112222212111111111111111111111", "positions_angstrom": [[8.967, 6.445, 8.314], [7.462, 7.405, 14.822], [3.149, 3.822, 11.628], [5.127, 6.773, 9.854], [9.405, 0.626, 8.2], [2.106, 9.891, 14.958], [9.252, 4.742, 10.428], [9.169, 3.607, 6.445], [5.308, 5.463, 5.486], [7.872, 1.052, 12.82], [3.352, 7.715, 13.688], [2.859, 9.261, 13.634], [7.338, 2.133, 15.665], [7.286, 8.563, 8.078], [1.901, 3.538, 7.727], [1.702, 2.204, 17.258], [5.844, 0.813, 11.346], [2.062, 4.38, 9.087], [9.664, 10.336, 9.586], [2.707, 9.449, 9.751], [4.008, 9.13, 7.567], [3.658, 4.684, 9.166], [6.119, 5.39, 7.919], [0.86, 5.498, 8.987], [3.041, 0.925, 11.236], [9.124, 6.305, 13.205], [3.455, 10.267, 8.562], [7.567, 2.634, 10.564], [1.96, 10.235, 10.961], [6.698, 5.622, 6.367], [3.082, 10.198, 5.405], [8.326, 0.115, 10.445], [2.336, 0.606, 7.738], [8.885, 7.662, 13.97], [7.866, 4.524, 6.02], [3.705, 5.331, 11.844], [9.377, 0.523, 6.573], [7.292, 7.122, 6.011], [1.704, 3.716, 6.124], [3.676, 7.601, 5.271], [1.979, 0.696, 6.143], [1.848, 9.452, 12.356], [5.96, 7.303, 12.453], [3.804, 6.419, 7.451], [4.608, 0.813, 9.085], [8.25, -0.132, 13.904], [4.444, 2.927, 11.08], [8.884, 2.026, 6.121], [8.414, 7.812, 8.988], [9.402, 3.874, 8.03], [4.685, 5.792, 8.642], [0.396, 0.261, 5.996], [1.899, 3.644, 10.524], [5.058, 0.111, 18.046], [2.661, 4.949, 5.561], [9.754, 5.168, 8.935], [0.123, 4.007, 5.763], [2.502, 3.548, 13.067], [7.451, 1.172, 11.244], [6.723, 5.142, 11.191], [7.63, 7.467, 10.362], [7.172, 8.71, 6.444], [7.966, 4.086, 11.224], [0.5, 0.234, 10.426], [8.358, 9.813, 6.075], [4.127, 9.036, 5.95], [3.829, 6.07, 5.868], [2.122, 2.226, 5.567], [6.312, 6.73, 10.983], [4.48, 1.382, 10.627], [5.762, 9.239, 5.778], [9.7, 8.749, 9.268], [8.924, 3.752, 17.763], [0.297, 9.696, 16.02], [4.336, 9.967, 13.578], [3.834, 8.785, 22.065], [0.333, 4.904, 23.545], [2.081, 0.948, 23.168], [3.836, 6.778, 16.877], [7.33, 3.541, 22.075], [6.698, 0.372, 16.765], [2.083, 6.201, 23.173], [9.072, 4.951, 21.594], [7.334, 7.349, 23.6], [9.07, -0.3, 21.582], [0.332, 7.346, 23.596], [5.373, 4.404, 17.506], [0.332, 3.538, 22.07], [6.828, 8.993, 17.351], [2.603, 6.31, 18.544], [7.43, 9.09, 19.934], [5.585, 7.67, 21.784], [3.11, 4.921, 15.932], [2.081, 4.95, 21.59], [0.429, 1.308, 16.768], [0.965, 5.234, 16.032], [7.33, 2.096, 23.598], [7.332, 8.787, 22.065], [9.079, 2.424, 21.782], [9.088, 4.796, 19.441], [9.081, 7.671, 21.781], [0.331, 8.786, 22.067], [7.327, -0.346, 23.54], [1.898, 9.523, 17.62], [5.825, 5.03, 19.382], [0.471, 8.855, 19.883], [9.078, 0.95, 23.168], [5.58, 2.424, 21.784], [0.858, 7.456, 18.302], [5.584, 4.953, 21.592], [5.0, 6.411, 15.083], [0.305, 3.626, 20.014], [3.508, 0.053, 16.66], [10.156, 6.207, 17.178], [3.834, -0.349, 23.538], [2.084, 2.421, 21.779], [0.332, 2.094, 23.591], [9.2, -0.355, 19.323], [5.579, -0.299, 21.58], [3.833, 7.345, 23.596], [8.302, 0.844, 17.885], [2.082, 7.671, 21.781], [5.13, 7.022, 18.491], [5.584, 6.2, 23.178], [1.896, 7.226, 16.419], [1.928, -0.127, 19.566], [5.58, 0.947, 23.168], [0.285, 6.104, 19.635], [3.867, 4.064, 19.892], [0.324, -0.347, 23.538], [5.611, 8.917, 19.096], [7.277, 3.774, 19.967], [1.958, 4.695, 19.557], [10.017, 8.168, 15.023], [4.98, 1.266, 15.858], [0.208, 0.85, 19.545], [7.329, 4.904, 23.556], [9.081, 6.201, 23.177], [3.829, 2.093, 23.598], [3.832, 3.537, 22.072], [2.079, -0.302, 21.585], [5.121, 3.798, 14.285], [3.832, 4.903, 23.547], [2.637, 1.391, 18.336], [5.65, 1.528, 13.75], [7.587, 6.093, 18.982], [2.742, 2.113, 16.009], [9.136, 2.466, 16.397], [9.383, 0.33, 14.962], [6.829, 10.082, 14.701], [3.702, 9.131, 19.888], [8.32, 3.784, 12.734], [1.453, 3.759, 17.621], [3.33, 5.559, 13.819], [10.226, 3.826, 15.25], [6.983, 5.284, 13.823], [-0.001, 4.431, 13.021], [8.127, 7.252, 17.107], [8.61, 9.032, 13.07], [1.393, 5.758, 14.135], [5.478, 8.244, 14.311], [4.52, 3.355, 16.08], [9.801, 8.946, 17.64], [4.351, 8.717, 16.156]]}, "run_times": ["melt and quench of 2 cells with the learned potential PET-MAD, 64 runs (164 atoms): 1,963 to 5,732 s each on 4 vCPUs (AMD EPYC, Intel Xeon).", "r²SCAN relaxation, 127 runs (164 atoms): 104 to 916 s each on 16 vCPUs (AMD EPYC, Intel Xeon).", "HSE06 single point, 4 runs (164 atoms): 477 to 692 s each on 16 vCPUs (AMD EPYC, Intel Xeon)."]}